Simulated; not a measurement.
{"formula": "Zr6CoGa2H10", "space_group": "P-62c", "property": "altermagnetism and spin splitting", "method": {"name": "r²SCAN", "program": "dft", "known_error": "Its classing of a given order agreed with a second analysis for all 137 antiferromagnets in our tests, and r²SCAN overstated the largest splitting by 40% in the one metal that we set against photoemission (Yang et al., arXiv:2405.12575)."}, "notes": ["The remaining notes are on the crystal's structure and ground state.", "r²SCAN can give a metal moments that are too large, or that the real one lacks, and can choose the wrong order."], "caution": "The crystal's structure or ground state is in some doubt; see the notes after the results.", "structure": {"cell": {"a": 8.05, "c": 7.085}, "sites": [["Zr", "6g", 0.2649, 0, 0], ["Zr", "6h", 0.0481, 0.6263, 0.25], ["Co", "2b", 0, 0, 0.25], ["Ga", "4f", "1/3", "2/3", 0.5507], ["H", "2a", 0, 0, 0], ["H", "6g", 0.723, 0, 0], ["H", "6h", 0.113, 0.409, 0.25], ["H", "6h", 0.2396, 0.1203, 0.25]], "relaxed_in": "r²SCAN", "starting_structure": "a calculated one from the Materials Cloud three-dimensional crystals database, as copied in the data set Massive Atomic Diversity"}, "values": {"is_altermagnet": true, "largest_spin_moment_within_a_sphere_μB": 1.0, "wave_type": "i", "mean_splitting_in_the_top_1_eV_of_filled_states_eV": 0.009, "mean_splitting_in_the_bottom_1_eV_of_empty_states_eV": 0.008, "largest_splitting_in_those_filled_states_eV": 0.055, "largest_spin_polarisation_of_a_current_percent": 0, "is_clearly_below_other_sorts_of_order": null, "best_other_order_less_best_altermagnet_meV_per_magnetic_atom": 7.3}, "ground_state": {"method": "r²SCAN", "program": "dft", "energy_above_hull_meV_per_atom": 95, "magnetic_order": "antiferromagnetic"}, "notes_on_the_results": {"notes": ["In the calculated order, spins are opposed in all of the Co–Co pairs at 3.54 Å. The real crystal's pattern can be another.", "It is an altermagnet, of i-wave type. No translation or inversion takes one spin's atoms to the other's, but a twofold rotation does. So the two spins' bands are split, with a sign that changes across six surfaces through Γ. Of the orders that were searched, the best that isn't an altermagnet lies 8.2 meV per Co higher. That compares the best order of each sort on the structure and k-points of the search's rougher runs, and so leaves out what each gains by relaxing. The two oppose about the same shares of the near pairs of spins, so a list of orders by those shares may show them as one. An order that alternates from cell to cell is no altermagnet. For each of the 3 distinct ways to double the cell, the one that is most like this order was also run, with no atom moved from this order's own relaxed structure. The lowest of those, which alternates across the (100) planes, lies 7.3 meV per Co higher. The energy that is given for the best other order counts the lowest of the doubled cells too.", "The splittings leave out spin–orbit coupling, and are between each band and the same band of the other spin at its k-point. A mean splitting is over a mesh of 251 k-points that is skewed to keep off the planes where symmetry allows no splitting. The largest splitting found in the top 1 eV of the filled states is 0.055 eV, between −0.05 and +0.01 eV from the Fermi level, at a point near k = (0.33, 0.1, 0.14). Bands are paired in order of energy, which understates a splitting where they cross. By its symmetry, a current is unpolarised in every direction. Here k is in the reciprocal axes of the conventional cell.", "The remaining notes are on the crystal's structure and ground state.", "The ground state's bands, in r²SCAN, touch or overlap only slightly, and that functional can close a real gap."]}, "run_times": {"this_property": ["r²SCAN single point with band energies (38 atoms, 252 k-points, bands at 125 k-points, spin-polarised): 3.0 min on 16 vCPUs (AMD EPYC).", "r²SCAN single point, 4 runs (spin-polarised): from 49 s (38 atoms, 6×6×6 k-mesh) to 2.9 min (76 atoms, 108 k-points) on 16 vCPUs (AMD EPYC), summing to 8.2 min.", "Together these used 3.0 vCPU-hours."]}}